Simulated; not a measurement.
{"formula": "V3F10", "space_group": "Pmma", "property": "magnetic ground state among collinear orders", "method": {"name": "r²SCAN+U (U = 1 eV on V)", "program": "dft", "known_error": "On oxides and halides with a U in our tests, it told rightly whether a magnet has a net moment or is an antiferromagnet in 158 of 184, missed measured ordered moments by 0.3 μB on average, and gave an order to 10 of 11 that really have none. Its competing phases and elements may have used any of our builds. Put on one zero, their energies agreed within 0.13 meV per atom in nine of ten, but about one magnetic run in fifty ended in another state."}, "notes": ["The moments are spins alone, and a site's is that within a sphere whose radius is about 0.4 of its atom's shortest bond.", "A label such as V2 counts that element's sites, in the structure's order.", "The polarisation is averaged over about 0.1 eV."], "caution": "Some of these results are doubtful; see the notes after them.", "structure": {"cell": {"a": 7.481, "b": 7.089, "c": 6.324}, "sites": [["V", "2a", 0, 0, 0], ["V", "4h", 0, 0.2736, 0.5], ["F", "2c", 0, 0, 0.5], ["F", "2e", 0.25, 0, 0.0798], ["F", "4j", 0.0504, 0.5, 0.6656], ["F", "4k", 0.25, 0.2709, 0.4226], ["F", "8l", 0.0508, 0.1904, 0.8016]], "relaxed_in": "r²SCAN+U (U = 1 eV on V)", "starting_structure": "a calculated one from the Materials Project"}, "values": {"magnetic_order": "ferromagnetic", "kind_of_order_is_decided_in_this_method": false, "net_moment_μB_per_formula_unit": 5.0, "magnetisation_T": 0.35, "site_moments_μB": {"V2": 1.37, "V1": 1.25}, "spin_polarisation_at_fermi_level_percent": 100, "whole_band_gap_of_the_insulating_spin_eV": 5.05, "list_of_orders": [{"order": "parallel spins", "energy_meV_per_magnetic_atom": 0}, {"order": "spins opposed in none of the V2–V2 pairs at 3.21 Å, half of the V1–V2 pairs at 3.71 Å, none of the V2–V2 pairs at 3.88 Å and all at 6.32 Å", "energy_meV_per_magnetic_atom": 4.2}, {"order": "spins opposed in all of the V2–V2 pairs at 3.21 Å, none of the V1–V2 pairs at 3.71 Å, none of the V2–V2 pairs at 3.88 Å and none at 6.32 Å", "energy_meV_per_magnetic_atom": 6.3}]}, "ground_state": {"method": "r²SCAN+U", "program": "dft", "energy_above_hull_meV_per_atom": 55}, "notes_on_the_results": {"notes": ["By their coarse meshes of k-points, the list's energies can be several meV off.", "The crystal's relaxation began in space group P222_1 with 26 atoms in the primitive cell, and ended within 0.03 Å of the higher symmetry of space group Pmma.", "The magnetic order is undecided, since the lowest states are too close to rank with confidence. One of them has opposed spins and no net moment, and the values are for another. The pairs that F bridges at over 140° are V–F–V at 3.71 to 3.88 Å (143 to 180°).", "This is the lowest state found from 35 collinear starts. The list's distances and energies, per V, are from rougher runs with fewer k-points, on the structure relaxed from parallel spins. With the two compared states relaxed and with the full k-points, the best other state lies 1.5 meV per V higher. The list leaves out further states, from +7.8 up.", "The electrons with a U may settle in several states, and this is the lowest that a search found in this cell.", "The ground state's Fermi level lies about 0.4 eV below a gap of about 0.6 eV, with 2 holes between them for every 26 atoms. It is a half-metal, with its gap in the minority spin.", "The crystal comes out as a metal with its U, which suits insulators: a U favours moments, and an order of charges or orbitals that would open a gap can be missed."]}}